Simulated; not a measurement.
{"formula": "Pu2Te4O11Cl2", "space_group": "P-1", "property": "band gap", "method": {"name": "HSE06, without phonons or spin–orbit coupling", "program": "dft", "known_error": "We have no test on such magnets, and in our tests on four magnetic dioxides of actinides HSE06 missed the measured gap by 0.3 eV on average."}, "notes": ["The least direct gap is taken within one spin.", "Spin–orbit coupling, which is left out, splits a partly filled f shell, and may change this gap markedly.", "Coordinates of k are in the reciprocal axes of the conventional cell.", "The remaining notes are on the crystal's structure and ground state.", "A partly filled 5f shell has several states in r²SCAN, and a calculation can end in one that is up to 0.1 eV per atom above the lowest, with another gap and another ranking of the magnetic orders.", "r²SCAN puts the filled 5f levels of plutonium too high and the empty ones too low, so the real gap may be much wider than r²SCAN's, as it was by 1.5 to 2 eV in our tests of three dioxides.", "r²SCAN can choose the wrong magnetic order, or give one to a crystal that really has none."], "caution": "The crystal's structure or ground state is in some doubt; see the notes after the results.", "structure": {"cell": {"a": 8.091, "b": 9.66, "c": 10.562, "alpha": 110.47, "beta": 108.2, "gamma": 97.16}, "sites": [["Pu", "2i", 0.122, 0.3764, 0.3804], ["Pu", "2i", 0.3781, 0.1149, 0.1191], ["Te", "2i", -0.003, 0.2689, 0.9954], ["Te", "2i", 0.2027, 0.0359, 0.74], ["Te", "2i", 0.2553, 0.5048, 0.7889], ["Te", "2i", 0.4729, 0.749, 0.4436], ["Cl", "2i", 0.0955, 0.8632, 0.3712], ["Cl", "2i", 0.3543, 0.5933, 0.105], ["O", "2i", 0.057, 0.8432, 0.6762], ["O", "2i", 0.0767, 0.6098, 0.8365], ["O", "2i", 0.1085, 0.497, 0.6044], ["O", "2i", 0.1657, 0.2555, 0.1638], ["O", "2i", 0.1822, 0.9041, 0.0622], ["O", "2i", 0.1574, 0.1337, 0.9128], ["O", "2i", 0.3132, 0.5727, 0.4122], ["O", "2i", 0.3305, 0.3343, 0.5604], ["O", "2i", 0.4023, 0.01, 0.8813], ["O", "2i", 0.4325, 0.6748, 0.836], ["O", "2i", 0.4559, 0.1644, 0.3514]], "relaxed_in": "r²SCAN", "starting_structure": "a measured one from the Crystallography Open Database"}, "values": {"band_gap_eV": 2.87, "gap_type": "indirect", "valence_top_at": "zone-boundary point k = (0.5, 0, −0.5)", "conduction_bottom_at": "zone-boundary point k = (0.5, −0.5, 0)", "least_direct_gap_eV": 2.96, "least_direct_gap_at": "zone-boundary point k = (0.5, 0, −0.5)", "band_gap_with_spin_orbit_eV": null}, "ground_state": {"method": "r²SCAN", "program": "dft", "energy_above_hull_meV_per_atom": 0, "band_gap_eV": 1.34, "band_gap_with_spin_orbit_eV": 1.3, "magnetic_order": "ferromagnetic", "kind_of_order_is_decided_in_this_method": false}, "notes_on_the_results": {"notes": ["Both edges belong to the majority spin.", "HSE06 with spin–orbit coupling isn't set up here for magnets. The change that the coupling makes in r²SCAN would leave a gap of 2.84 eV, but what it does to this partly filled shell there needn't hold in HSE06.", "The remaining notes are on the crystal's structure and ground state.", "The ground state's moments on plutonium are the spins alone, without the orbital moments that spin–orbit coupling brings. The real moments on plutonium, and their order, may be quite different, or they may vanish.", "The magnetic order is undecided, since the lowest states are too close to rank with confidence.", "The gap depends on the order: in r²SCAN and on the same k-points, another state, with opposed spins and no net moment, has a gap that is 0.12 eV wider.", "A run with spin–orbit coupling can settle in several states, so it was started both afresh and from the saved density of a run without the coupling. The start from the density gives the values with the coupling, since it ended 25 meV per Pu atom below the fresh start, which had a gap of 1.39 eV. These starts can't rule out a still lower state. Each run that read the density was on the DFT code, and its time includes a repeat of the run that saved it."]}, "run_times": {"this_property": ["HSE06 single point with band energies, 2 runs (38 atoms, 12 k-points, bands at 7 k-points, spin-polarised): 20 to 38 min each on 32 vCPUs (AMD EPYC).", "PBEsol+U single point, with its SCF unconverged, 2 runs (38 atoms, 8 k-points, spin-polarised): 7.4 to 14 min each on 4 vCPUs (AMD EPYC).", "PBEsol+U single point (38 atoms, 8 k-points, spin-polarised): 3.3 min on 16 vCPUs (AMD EPYC).", "PBEsol+U search for the lowest filling of the orbitals, with its SCF unconverged (38 atoms, 8 k-points, spin-polarised, light settings): 4.7 min on 4 vCPUs (AMD EPYC).", "Together these used 34 vCPU-hours."]}}